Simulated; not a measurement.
{"formula": "AlSb", "space_group": "F-43m", "property": "a dopant's or impurity's charge states, levels and formation energy", "of": {"defect": "Zn on Al's site"}, "series": ["Guests on Al's site in AlSb (F-43m)", "Zn on Al's site in different crystals"], "results": {"r²SCAN+rVV10": {"method": {"name": "r²SCAN+rVV10 supercell at one k-point, searched from several starting structures in PBEsol, corrected for its size, and set against HSE06's band edges, with the energies of the states that are stable or nearly so from a larger supercell of 128 atoms at four k-points", "program": "VASP 6.6.1 for the supercells and the alignment of the band edges, and our DFT code for the host's permittivities, gap in HSE06 and competing phases, with our own scripts for the search, the relaxations and the size correction", "known_error": "As it's run here, 23 levels of single acceptors were 0.20 eV from measured ones on average, or 48% of their mean depth, and mostly too deep. It gave no value for 1 more, which may be the harder ones. The tests of the method as it's run here weren't blind: the calculation, and our rules for which values count, were refined after results on those cases had been seen, though nothing was fitted to them. With earlier builds and no larger supercell, a blind test missed our pass mark on 15 acceptors, whose depths were 0.20 eV from measured ones on average (75% of the mean depth), and mostly too large. Formation energies were checked only for 8 interstitial 3d metals in Si, and were 0.43 eV (16%) from measured ones on average, and mostly too low.", "formation_energies": "They are VASP's, all raised by 0.04 eV, which is our DFT code's difference from it on single points at a charge of −1, each with its own elements. That is because VASP's PAW files here are lighter."}, "values": {"host_band_gap_in_HSE06_eV": 1.76, "stable_charges": [0, -1], "transition_levels": [{"charges": "0/-1", "rests_on": "a hydrogen-like model with r²SCAN's band mass", "above_valence_band_eV": 0.06, "below_conduction_band_eV": 1.7, "kind": "shallow acceptor"}], "formation_energy_with_fermi_level_at_valence_band_top_eV": {"0": 0.76, "-1": 0.81}, "formation_energy_with_fermi_level_in_mid_gap_eV": -0.07, "growth_for_these_energies": {"favours_the_defect": "most", "chemical_potentials_from_elements_at_0_K_eV": {"Zn": 0.0, "Al": -0.37}, "in_equilibrium_with": ["solid ZnSb from the Materials Project"]}}, "bader_charges": {"method": "Bader's partition of r²SCAN+rVV10's density in our DFT code, on VASP's structures and spins, in units of e. They are usually much smaller than formal charges.", "by_the_cell's_charge": {"−1": {"guest": 0.35, "atom_that_it_replaces": 1.84, "nearest_neighbours": [{"element": "Sb", "count": 4, "mean_charge": -1.58, "in_the_perfect_crystal": -1.84}]}}}, "second_code": {"method": "Our DFT code repeated the stable states in r²SCAN+rVV10 as single points on VASP's structures and spins, with its own PAW files and its own energies of the elements. It then searched each for a lower electronic state, with the spin free and the atoms held. The structures, the band edges, any change in a larger supercell and any hydrogen-like estimate are taken from the first calculation, so those aren't checked.", "formation_energy_from_the_elements_in_mid_gap": {"VASP_eV": 0.26, "dft_eV": 0.3, "difference_as_percent": 14.0}, "search_by_charge": {"−1": "It found no state more than 0.05 eV lower."}}}, "HSE06": {"method": {"name": "HSE06 supercell at one k-point, with the atoms relaxed from where r²SCAN+rVV10 left them after a search in PBEsol, and corrected for its size, with r²SCAN+rVV10's changes of energy in a larger supercell of 128 atoms at four k-points", "program": "Our DFT code, after the semilocal runs in VASP 6.6.1, with our own scripts for the search, the relaxations and the size correction", "known_error": "As it's run here, 22 levels of single acceptors were 0.12 eV from measured ones on average, or 29% of their mean depth. It gave no value for 2 more, which may be the harder ones. The tests of the method as it's run here weren't blind: the calculation, and our rules for which values count, were refined after results on those cases had been seen, though nothing was fitted to them."}, "values": {"host_band_gap_eV": 1.76, "stable_charges": [0, -1], "transition_levels": [{"charges": "0/-1", "above_valence_band_eV": 0.19, "below_conduction_band_eV": 1.56, "doubt": "Its hole may be widely spread, which in so small a cell makes it too deep"}]}}, "DD-RSH-CAM": {"method": {"name": "DD-RSH-CAM supercell at one k-point, with the atoms relaxed from where r²SCAN+rVV10 left them after a search in PBEsol, and corrected for its size, with r²SCAN+rVV10's changes of energy in a larger supercell of 128 atoms at four k-points", "program": "Our DFT code, after the semilocal runs in VASP 6.6.1, with our own scripts for the search, the relaxations and the size correction", "known_error": "As it's run here, 20 levels of single acceptors were 0.53 eV from measured ones on average, or 122% of their mean depth, and mostly too deep. We count that as a miss. It gave no value for 4 more, which may be the harder ones. The tests of the method as it's run here weren't blind: the calculation, and our rules for which values count, were refined after results on those cases had been seen, though nothing was fitted to them."}, "values": {"host_band_gap_eV": 1.79, "stable_charges": [0, -1], "transition_levels": [{"charges": "0/-1", "above_valence_band_eV": 0.27, "below_conduction_band_eV": 1.52, "doubt": "Its hole may be widely spread, which in so small a cell makes it too deep"}]}}}, "agreement": "The functionals r²SCAN+rVV10, HSE06 and DD-RSH-CAM agree that this defect can turn negative (an acceptor level), and that it is stable at a charge of 0 and −1. A level counts here however deep it is, and needn't dope the crystal. The one level that can be compared is (0/−1): r²SCAN+rVV10, HSE06 and DD-RSH-CAM put it 3%, 11% and 15% of the way up their gaps, and differ by 12% of the gap. In r²SCAN+rVV10 it is taken as shallow, with a hydrogen-like model's depth. These results aren't independent: the hybrids start from r²SCAN+rVV10's structures and spins, or from each other's, and try no other charge, and r²SCAN+rVV10 takes HSE06's band edges.", "formation_energy_from_the_elements_in_mid_gap": {"about": "The guest comes from its element at 0 K, and any atom that it replaces returns to its own, so no compound limits their chemical potentials. The Fermi level is in the middle of HSE06's gap, and each method has its own lowest charge there. The elements have r²SCAN's structures and magnetic orders in each method, but for weak moments and moves worth under 0.05 eV, and any change that r²SCAN found in a larger supercell is added in each. Unless it's noted otherwise, the r²SCAN and rev-vdW-DF2 values are VASP's, shifted by our DFT code's difference from it on single points in r²SCAN. The HSE06 value comes from the same code and supercells as its levels, with no dispersion forces. The rev-vdW-DF2 value comes from single points in VASP on r²SCAN's structures and spins, at each charge within 0.5 eV of the lowest in r²SCAN. HSE06's and rev-vdW-DF2's formation energies haven't been checked against measurements.", "r²SCAN+rVV10": {"program": "VASP, shifted towards our DFT code", "charge": -1, "energy_eV": 0.3}, "HSE06": {"program": "our DFT code", "charge": -1, "energy_eV": 0.21, "by_charge_with_fermi_level_at_valence_band_top_eV": {"0": 0.89, "−1": 1.09}}, "rev-vdW-DF2": {"program": "VASP, shifted towards our DFT code", "charge": -1, "energy_eV": 0.26}, "agreement": {"on_the_sign": "they agree", "spread_eV": 0.09, "spread_as_percent_of_the_mean_size": 35}}, "explaining_quantities": {"about": "These are for the first supercell, and the charges that came out stable, except those whose energy is only an estimate. Each functional relaxes from the last one's structure, and stops once it's predicted to gain under 8 meV more (16 in r²SCAN, after its first step), so distances may be a few hundredths of an Å off its own minimum, or still the last one's. One k-point can split bonds that should be equal, by as much as 6% for a soft centre in a narrow gap, and so a splitting of that size doesn't show a real distortion. A guest's move off its site may be false too. Orbitals are Kohn–Sham ones at the supercell's one k-point, which misses the band edges, and count from that functional's own valence-band top with no correction for the cell's charge, so they aren't transition levels. The nearest atoms needn't all be bonded.", "host_band_edges_on_r²SCAN+rVV10's_structure_with_the_mean_potentials_aligned": {"r²SCAN+rVV10": {"valence_band_top_eV": 0.0, "conduction_band_bottom_eV": 1.42}, "HSE06": {"valence_band_top_eV": -0.26, "conduction_band_bottom_eV": 1.49}}, "host_static_permittivity_in_r²SCAN_principal_values": [11.5, 11.5, 11.5], "r²SCAN+rVV10": {"moments_and_shares": "within VASP's atomic spheres", "nearest_atoms_of_the_replaced_atom_Å": {"Sb": [2.67, 2.67, 2.67, 2.67]}, "by_charge": {"-1": {"no_atom_moved_in_this_functional": true, "nearest_atoms_Å": {"Sb": [2.6, 2.61, 2.61, 2.61]}, "guest_off_its_site_Å": 0.0, "largest_move_of_a_host_atom_Å": 0.06, "the_cell's_moment_μB": 0, "highest_filled_orbital": {"eV": 0.03, "percent_on_the_guest": 4}, "lowest_empty_orbital": {"eV": 1.79, "percent_on_the_guest": 1}}}}, "HSE06": {"moments_and_shares": "Hirshfeld's and Voronoi's, in our DFT code", "nearest_atoms_of_the_replaced_atom_Å": {"Sb": [2.67, 2.67, 2.67, 2.67]}, "by_charge": {"0": {"nearest_atoms_Å": {"Sb": [2.62, 2.62, 2.66, 2.66]}, "guest_off_its_site_Å": 0.01, "largest_move_of_a_host_atom_Å": 0.04, "the_cell's_moment_μB": 1, "moment_on_the_guest_μB": 0.03, "highest_filled_orbital": {"eV": -0.05, "percent_on_the_guest": 2}, "lowest_empty_orbital": {"eV": 0.22, "percent_on_the_guest": 4}}, "-1": {"nearest_atoms_Å": {"Sb": [2.63, 2.64, 2.64, 2.64]}, "guest_off_its_site_Å": 0.01, "largest_move_of_a_host_atom_Å": 0.04, "the_cell's_moment_μB": 0, "highest_filled_orbital": {"eV": -0.02, "percent_on_the_guest": 3}, "lowest_empty_orbital": {"eV": 2.13, "percent_on_the_guest": 1}}}}, "DD-RSH-CAM": {"moments_and_shares": "Hirshfeld's and Voronoi's, in our DFT code", "nearest_atoms_of_the_replaced_atom_Å": {"Sb": [2.67, 2.67, 2.67, 2.67]}, "by_charge": {"0": {"nearest_atoms_Å": {"Sb": [2.64, 2.64, 2.68, 2.68]}, "guest_off_its_site_Å": 0.01, "largest_move_of_a_host_atom_Å": 0.03, "the_cell's_moment_μB": 1, "moment_on_the_guest_μB": 0.03, "highest_filled_orbital": {"eV": -0.04, "percent_on_the_guest": 2}, "lowest_empty_orbital": {"eV": 0.37, "percent_on_the_guest": 4}}, "-1": {"nearest_atoms_Å": {"Sb": [2.65, 2.65, 2.65, 2.65]}, "guest_off_its_site_Å": 0.01, "largest_move_of_a_host_atom_Å": 0.03, "the_cell's_moment_μB": 0, "highest_filled_orbital": {"eV": -0.02, "percent_on_the_guest": 3}, "lowest_empty_orbital": {"eV": 2.16, "percent_on_the_guest": 1}}}}}, "structure": {"host": {"relaxed_in": "r²SCAN+rVV10", "relaxed_by": "our DFT code", "cell": {"a": 6.158}, "sites": [["Al", "4a", 0, 0, 0], ["Sb", "4c", 0.25, 0.25, 0.25]], "starting_structure": "a measured one from the Crystallography Open Database"}, "defect_in_r²SCAN+rVV10": {"supercell_vectors_Å": [[9.237, 0.0, -9.237], [0.0, 9.237, -9.237], [9.237, 9.237, 0.0]], "the_16_nearest_atoms_from_the_guest_by_charge_Å": {"-1": [["Sb", 1.5, 1.51, 1.5], ["Sb", -1.51, 1.51, -1.51], ["Sb", 1.51, -1.5, -1.51], ["Sb", -1.51, -1.5, 1.51], ["Al", 3.05, 0.03, 3.06], ["Al", 3.06, 3.06, 0.03], ["Al", -3.06, 0.03, -3.06], ["Al", 0.02, 3.06, 3.06], ["Al", -0.03, 3.06, -3.06], ["Al", -0.04, -3.06, 3.06], ["Al", 3.06, -3.06, -0.03], ["Al", -3.07, 3.06, -0.03], ["Al", 0.04, -3.06, -3.06], ["Al", -3.06, -3.06, 0.03], ["Al", 3.07, -0.03, -3.07], ["Al", -3.07, -0.03, 3.06]]}}}, "notes": {"on all the methods": ["Charges from +1 to −1 were calculated, in a supercell of 54 atoms whose images lie 13.1 Å apart. There, at one mean-value k-point, away from Γ, VASP relaxed twelve defect structures with PBEsol, and then, with r²SCAN+rVV10, the best at each charge that the defect held. A relaxation stops, often at its first step in the second functional, once it is predicted to gain under 4 meV more in the first or 8 meV in the second (16 after its first step), and that gain is counted. One that runs out of steps may have up to 50 meV left. The size correction (after Kumagai and Oba) uses a static permittivity of 11.5. Of the structures in PBEsol, 4 began from random distortions, at a charge of −1. Where PBEsol left other forms near the best there, the lowest few were relaxed in r²SCAN+rVV10 too. That stage found no clearly lower state that is counted.", "Only the nearest neighbours are listed, so longer bonds may be left out.", "Every value leaves out spin–orbit coupling, which in r²SCAN+rVV10 narrows the host's gap by 0.21 eV (14%).", "The host was relaxed with its symmetry kept. On a coarser k-mesh that both codes took, VASP's gap with the supercell's PAW files differs from our DFT code's in HSE06 by +0.052 eV (+3.0%), and in DD-RSH-CAM by +0.204 eV (+11.4%). The conduction-band bottom is set by our DFT code's gap, so depths below it from VASP's cells would change by as much against VASP's own.", "DD-RSH-CAM's share of exact exchange comes from the electronic permittivity in r²SCAN, and wasn't made self-consistent. Fitted to the screening in the random-phase approximation on r²SCAN's bands, its inverse range is 1.14 Å⁻¹.", "The search can still miss a lower structure. In 91 settled defects of a random sample, twelve further random starting structures at each charge that they held lowered the least energy at some Fermi level by over 0.1 eV in 11, in r²SCAN's first supercell. The median of those falls was 0.4 eV (17% of the gap), and the largest 1.9 eV. Counting unstable charges too, 27 of 424 states fell by over 0.1 eV. This record's values include no such further random structures.", "To scale any error here, 0.1 eV is 5.7% of this crystal's gap in HSE06. The tests and other runs of ours that the methods' notes cite mostly used earlier builds of the programs."], "on r²SCAN+rVV10": ["Aligned by the mean electrostatic potential, HSE06's valence-band top lies 0.26 eV below r²SCAN+rVV10's, and its conduction-band bottom 0.07 eV above r²SCAN+rVV10's, whose gap is 1.42 eV with the supercell's settings. Unless it is said below, a deep level stays put while those edges move, so its depth changes by that edge's shift.", "With r²SCAN+rVV10, VASP also relaxed the states that are stable or nearly so in a larger supercell, of 128 atoms whose images lie 17.4 Å apart, and corrected them likewise. That changed their energies by −0.01 eV at −1. In that cell they and the perfect crystal were last relaxed with four k-points in place of one, which by itself changed their energies by up to 0.01 eV. The results include those changes, while the structures are the first cell's. Any other charge takes the change of the nearest one that was repeated. Counting from the valence-band top, the first cell alone gave (0/−1) shallow, about 0.055 eV from the valence-band top by a hydrogen-like model.", "The level (0/−1) is shallow: no deeper state of its hole was found by a search that began in PBEsol, and a hydrogen-like model with a calculated band mass of 0.54 free-electron masses binds it by roughly 0.055 eV.", "At a charge of −1, it has 4 Sb at 2.61 Å, where Al had 4 Sb at 2.67 Å.", "With the Fermi level less than 0.94 eV below the conduction-band bottom its energy is below zero, so it would form until it had pushed the Fermi level back.", "The chemical potentials rest on energies at 0 K in r²SCAN+rVV10, by our DFT code, of the elements, the host and any competing phases, each relaxed within its symmetry and searched for lower magnetic states in small cells. Those phases were picked from lists of known and predicted crystals by earlier calculations and learned potentials' estimates, so one may have been missed. Unmeasured cells that seem to be only the host with a little of the guest weren't counted.", "The formation energy depends only on the difference between the two chemical potentials, and other pairs may give the same."], "on HSE06": ["Our DFT code then relaxed the perfect cell and two of the defect's structures in HSE06, on the same lattice but without dispersion forces. The perfect cell's atoms hardly moved. The valence-band top is the perfect cell's highest level, moved by HSE06's step from its k-point to the true top, and the gap of 1.8 eV is HSE06's by our DFT code.", "A carrier is widely spread in the hybrid. In so small a cell such a hole's exchange with itself and the size correction tend to make its level too deep, and it may really be shallow.", "At each structure's end our DFT code searched for a lower electronic state, with the net spin free. The atoms were held in that search, so it can miss a state that is lower only once they have moved. For the states that count it found none more than 0.03 eV lower.", "With r²SCAN+rVV10, VASP also relaxed the states that are stable or nearly so in a larger supercell, of 128 atoms whose images lie 17.4 Å apart, and corrected them likewise. That changed their energies by −0.01 eV at −1. In that cell they and the perfect crystal were last relaxed with four k-points in place of one, which by itself changed their energies by up to 0.01 eV. HSE06 wasn't run in that cell, and its energies at those charges are given the same changes. Any other charge takes the change of the nearest one that was repeated.", "As the Fermi level rises through the gap, the defect's charge goes from 0 to −1. (0/−1) lies 0.19 eV above the valence-band top and 1.56 eV below the conduction-band bottom. No positive state was found to be stable in the gap.", "Counting from the valence-band top, the study from r²SCAN+rVV10's energies, in the same gap, has (0/−1) shallow, about 0.055 eV from the valence-band top by a hydrogen-like model.", "At a charge of −1, it has 4 Sb at 2.64 Å, where Al had 4 Sb at 2.67 Å. At a charge of 0, with one unpaired electron, it has 4 Sb at 2.62 to 2.66 Å, where Al had 4 Sb at 2.67 Å.", "The defect's own relaxation in HSE06 gained 0.02 eV at 0 and 0.01 eV at −1. At a charge of 0 a carrier has a wide orbital, which in so small a cell gains up to 0.08 eV too much by exchange with itself, so it may be bound that much less.", "The following capture's numbers are only for information, and aren't settled, since a carrier has a wide orbital, which so small a cell confines. At a charge of 0 the defect can capture an electron from the conduction-band bottom, which frees 1.56 eV. The atoms then move, by 0.6 amu^½ Å in mass-weighted distance, and give 0.05 eV to phonons, so the emission peaks at 1.51 eV. They relax too little within the cell for the phonons' energy to be told from noise, but by a classical estimate the band is 0.12 eV wide at half its height at 300 K. As it came, that energy is 35 meV, for a Huang–Rhys factor of 1.5, which is only for information. The two states' parabolas cross 11.1 eV up, which is the classical barrier to capture without light. Any error in HSE06's gap passes into these energies."], "on DD-RSH-CAM": ["Our DFT code then relaxed the perfect cell and two of the defect's structures in DD-RSH-CAM, on the same lattice but without dispersion forces. The perfect cell's atoms hardly moved. The valence-band top is the perfect cell's highest level, moved by DD-RSH-CAM's step from its k-point to the true top, and the gap of 1.8 eV is DD-RSH-CAM's by our DFT code. DD-RSH-CAM's share of exact exchange falls from 100% at short range to 10% at long range, which is the inverse of the crystal's electronic permittivity, and is half way between at 0.4 Å.", "A carrier is widely spread in the hybrid. In so small a cell such a hole's exchange with itself and the size correction tend to make its level too deep, and it may really be shallow.", "At each structure's end our DFT code searched for a lower electronic state, with the net spin free. The atoms were held in that search, so it can miss a state that is lower only once they have moved. For the states that count it found none more than 0.03 eV lower.", "With r²SCAN+rVV10, VASP also relaxed the states that are stable or nearly so in a larger supercell, of 128 atoms whose images lie 17.4 Å apart, and corrected them likewise. That changed their energies by −0.01 eV at −1. In that cell they and the perfect crystal were last relaxed with four k-points in place of one, which by itself changed their energies by up to 0.01 eV. DD-RSH-CAM wasn't run in that cell, and its energies at those charges are given the same changes. Any other charge takes the change of the nearest one that was repeated.", "As the Fermi level rises through the gap, the defect's charge goes from 0 to −1. (0/−1) lies 0.27 eV above the valence-band top and 1.52 eV below the conduction-band bottom. No positive state was found to be stable in the gap.", "Counting from the valence-band top, the study from r²SCAN+rVV10's energies, in HSE06's gap of 1.8 eV, has (0/−1) shallow, about 0.055 eV from the valence-band top by a hydrogen-like model.", "At a charge of −1, it has 4 Sb at 2.65 Å, where Al had 4 Sb at 2.67 Å. At a charge of 0, with one unpaired electron, it has 4 Sb at 2.64 to 2.68 Å, where Al had 4 Sb at 2.67 Å.", "The defect's own relaxation in DD-RSH-CAM gained 0.03 eV at 0 and 0.03 eV at −1. At a charge of 0 a carrier has a wide orbital, which in so small a cell gains up to 0.16 eV too much by exchange with itself, so it may be bound that much less.", "The following capture's numbers are only for information, and aren't settled, since a carrier has a wide orbital, which so small a cell confines. At a charge of 0 the defect can capture an electron from the conduction-band bottom, which frees 1.52 eV. The atoms then move, by 0.6 amu^½ Å in mass-weighted distance, and give 0.05 eV to phonons, so the emission peaks at 1.47 eV. They relax too little within the cell for the phonons' energy to be told from noise, but by a classical estimate the band is 0.12 eV wide at half its height at 300 K. As it came, that energy is 35 meV, for a Huang–Rhys factor of 1.5, which is only for information. The two states' parabolas cross 10.4 eV up, which is the classical barrier to capture without light. Any error in DD-RSH-CAM's gap passes into these energies."]}, "run_times": ["HSE06 single point, with a search for lower states, in our DFT code, 2 runs (54 atoms): 79 to 125 s each on 8 vCPUs (AMD EPYC, Intel Xeon).", "HSE06 relaxation, with a search for lower states, in our DFT code (54 atoms): 87 s on 8 vCPUs (AMD EPYC).", "HSE06 band edges of the host in our DFT code (2 atoms): 5 s on 16 vCPUs (AMD EPYC).", "HSE06 relaxation, with a search for lower states, in our DFT code, 2 runs (54 atoms): 14 to 18 s each on one H200.", "DD-RSH-CAM single point, with a search for lower states, in our DFT code (54 atoms): 146 s on 8 vCPUs (AMD EPYC).", "DD-RSH-CAM relaxation, with a search for lower states, in our DFT code (54 atoms): 109 s on 8 vCPUs (AMD EPYC).", "DD-RSH-CAM band edges of the host in our DFT code (2 atoms): 6 s on 16 vCPUs (AMD EPYC).", "DD-RSH-CAM relaxation, with a search for lower states, in our DFT code, 2 runs (54 atoms): 19 to 42 s each on one H200.", "DD-RSH-CAM single point, with a search for lower states, in our DFT code (54 atoms): 10 s on one H200.", "HSE06 single point of a reference in our DFT code, 2 runs (1 to 2 atoms): 11 to 15 s each on 8 vCPUs (AMD EPYC).", "r²SCAN+rVV10 single point, with a search for lower states, in our DFT code, 2 runs (54 atoms): 87 to 103 s each on 8 vCPUs (Intel Xeon).", "r²SCAN+rVV10 single point of a reference in our DFT code, 2 runs (1 to 2 atoms): 4 to 6 s each on 8 vCPUs (AMD EPYC)."]}